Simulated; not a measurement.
{"formula": "NaLi3MnN3", "space_group": "R-3", "property": "Bader charges", "method": {"name": "r²SCAN, with Bader's analysis of the density", "program": "our DFT code", "known_error": "In our tests on over 100 crystals, our DFT code's and VASP's mean charges of an element differed by 0.01 e in the median, and by about 0.3 e at most, in perchlorates, where our DFT code's match a calculation with all the electrons."}, "notes": ["A Bader charge is not an oxidation state: in a salt it's usually smaller, and in an alloy it also counts how the atoms share the space.", "Our own script averages the atoms' charges, and gives any maximum of the density on a bond between two like atoms of a non-metal or metalloid to those atoms.", "Electrons between the atoms, as in an electride, count as an atom's unless the density has a maximum there.", "The remaining notes are on the crystal's structure and ground state.", "One of its competing phases is an azide, and r²SCAN makes azides too stable beside N₂. So an azide can seem stable though the real one would release energy by giving off N₂.", "r²SCAN can give a metal moments that are too large, or that the real one lacks, and can choose the wrong order."], "caution": "The crystal's structure or ground state is in some doubt; see the notes after the results.", "values": {"mean_charges_e": {"Na": 0.85, "Li": 0.86, "Mn": 1.24, "N": -1.56}, "mean_basin_volumes_Å3": {"Na": 8.9, "Li": 3.1, "Mn": 10.2, "N": 19.4}}, "structure": {"cell": {"a": 5.706, "c": 18.399}, "sites": [["Na", "6c", 0, 0, 0.1618], ["Li", "18f", 0.0219, 0.3982, 0.3751], ["Mn", "6c", 0, 0, 0.4346], ["N", "18f", 0.0103, 0.2886, 0.5913]], "relaxed_in": "r²SCAN", "starting_structure": "a calculated one, made by putting other elements into a structure from the Materials Project or the Crystallography Open Database and relaxing it with the learned potential PET-OMat"}, "ground_state": {"method": "r²SCAN", "program": "our DFT code", "energy_above_hull_meV_per_atom": 35, "magnetic_order": "ferromagnetic"}, "notes_on_the_results": {"notes": ["The remaining notes are on the crystal's structure and ground state.", "Without a U, r²SCAN may turn an insulating nitride with moments into a metal: in our tests HSE06 opened a gap of over 0.3 eV in 12 of 40 such metals."]}, "run_times": {"this_property": ["Our DFT code, r²SCAN single point with Bader charges (16 atoms, 675 k-points, spin-polarised): 64 s on 16 vCPUs (Intel Xeon)."]}}